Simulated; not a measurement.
{"formula": "FrCoBr3", "space_group": "P6_3/mmc", "property": "magnetic ordering temperature, exchange couplings and magnons", "method": {"name": "r²SCAN+U+rVV10 (U = 2.3 eV on Co) fit to collinear orders' energies, with a classical Monte Carlo", "program": "The DFT code and UppASD 6.0.2", "known_error": "On oxides and fluorides with a U it was mostly too low, and came within a quarter of the measured ordering temperature for 7 of 9 in our first test but only 1 of 11 in a second, where it gave 0.1 to 2 times the measured one, and it was far too high for a ferromagnetic iodide."}, "notes": ["These values belong to the calculated collinear order, which may well not be the real one, and another order would have others.", "The couplings are from the energies of collinear orders, with the relaxed crystal held. 10 runs were made, in cells of up to 20 atoms. The k-meshes have 18 to 36 points.", "The Curie–Weiss temperature is much rougher than an ordering temperature, and can have the wrong sign where couplings compete.", "With the same couplings, quantum spins S would have mean-field and Curie–Weiss temperatures (S + 1)/S times as large as these classical ones.", "With a U the couplings and magnons may still be too strong. Classical spins order too low, which can hide that in the temperature.", "The values leave out spin–orbit coupling.", "The remaining notes are on the crystal's structure and ground state.", "Nearly all the compounds of Fr from which the hull is built are copies of like elements' compounds, so a missing competing phase is likelier than usual.", "In our tests on five chlorides and bromides, the gap in r²SCAN with a U was up to 1.5 eV too narrow.", "With spin–orbit coupling a gap in r²SCAN+U+rVV10 is usually too narrow, so it needn't be nearer the real one than the gap without.", "r²SCAN+U+rVV10 can choose the wrong magnetic order, or give one to a crystal that really has none."], "caution": "Some of these results are doubtful; see the notes after them.", "structure": {"cell": {"a": 7.593, "c": 6.286}, "sites": [["Fr", "2c", "1/3", "2/3", 0.25], ["Co", "2a", 0, 0, 0], ["Br", "6h", 0.8415, 0.683, 0.25]], "relaxed_in": "r²SCAN+U+rVV10 (U = 2.3 eV on Co)", "starting_structure": "a guess, made by putting other elements into another crystal's structure, with its cell estimated from like compounds, by learned potentials and a fit to DFT's volumes"}, "values": {"neel_temperature_K": null}, "ground_state": {"method": "r²SCAN+U+rVV10", "program": "dft", "energy_above_hull_meV_per_atom": 0, "magnetic_order": "antiferromagnetic"}, "notes_on_the_results": {"notes": ["The fit is too poor for any of the figures below to be given as a value. Such a misfit comes from couplings of more than two spins, from orbitals that are filled differently in different orders, or from longer couplings than could be fitted.", "They are fitted to E = −Σ J e·e over pairs of unit vectors, so a positive J favours parallel spins. There are 3 couplings, out to 7.6 Å, which take in those of longer bonds. Of the couplings, 1 is too small to tell from none, and taken as none. The fit misses the energies by 0.28 meV per spin, where those energies span 4.2 meV per spin. The spins are Co 3.0 μB, by the orders' net moments.", "The chief couplings in meV, each with the first atom's number of such neighbours and how their spins lie: Co–Co −1.56 (2 at 3.14 Å, opposed), −0.28 (6 at 7.59 Å, 67% opposed).", "All of one atom's couplings add up to: Co +3.68 meV. In such a sum each counts as positive where it favours this order. In the model, parallel spins lie 4.2 meV per spin above this order, with the structure held.", "Cooled in UppASD, the model ends in a spiral or canted state, 0.14 meV per spin below this order. That gain is 7.0% of the cooled state's energy. In that state the Co–Co pairs at 7.59 Å that are parallel in this order have a mean cosine of −0.50, and the Co–Co pairs at 7.59 Å that are opposed in this order have a mean cosine of −0.50. The gain is under twice what the fit misses its own energies by, so it doesn't show which state is really lower.", "In a classical Monte Carlo (UppASD) the cooled state orders at 6.9 K, against 15 K in mean field. That state isn't the collinear order that was calculated. The Curie–Weiss temperature is −19 K for these classical spins."]}, "run_times": {"this_property": ["r²SCAN+U+rVV10 single point, 8 runs (spin-polarised): from 48 s (10 atoms, 36 k-points) to 2.0 min (20 atoms, 18 k-points) on 4 vCPUs (Intel Xeon), summing to 13 min.", "r²SCAN+U+rVV10 single point, 2 runs (20 atoms, 3×3×3 k-mesh, spin-polarised): 56 to 57 s each on 16 vCPUs (Intel Xeon).", "UppASD, classical Heisenberg Monte Carlo temperature scan with the model's ground state (4 spins and 16 couplings per cell, supercells of some thousands of spins): 18 s on 16 vCPUs (Intel Xeon).", "Together these used 85 vCPU-minutes."]}}